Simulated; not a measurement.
{"formula": "Nb2Ir2Au", "space_group": "P4/mbm", "property": "relaxed structure and formation energy", "method": {"name": "r²SCAN", "program": "dft", "known_error": "On alloys and other crystals with few anions or none in our tests, it missed measured formation enthalpies by 0.05 eV per atom and volumes by 1.5% on average. Its competing phases and elements may have used any of our builds. Put on one zero, their energies agreed within 0.13 meV per atom in nine of ten, but about one magnetic run in fifty ended in another state."}, "notes": ["A learned potential took the relaxation's first steps, and DFT finished it. No distortion of lower symmetry was looked for, except any that an order of spins or orbitals brings, so the crystal may be unstable against one.", "The values with spin–orbit coupling rest on a further run, with no atom moved. All the others leave it out.", "The hull is built from a list of measured and predicted phases of these elements, in the same method. Most of those were relaxed by a learned potential and then loosely by DFT, which in a few left the potential's cell as it was.", "In our tests the cohesive energies of 22 transition metals missed by 0.4 eV per atom on average, and a compound carries its elements' errors in proportion.", "The states at the Fermi level are averaged over about 0.1 eV.", "The formation energy is relative to bcc Nb, fcc Ir and fcc Au.", "Our list of phases has no other structure of this formula, so none was compared."], "structure": {"cell": {"a": 7.602, "c": 2.923}, "sites": [["Nb", "4g", 0.1643, 0.6643, 0], ["Ir", "4h", 0.3682, 0.8682, 0.5], ["Au", "2b", 0, 0, 0.5]], "relaxed_in": "r²SCAN", "before_relaxation": {"source": "a calculated one from the Alexandria database", "space_group": "P4/mbm", "cell": {"a": 7.687, "c": 2.92}, "sites": [["Nb", "4g", 0.1643, 0.6643, 0], ["Ir", "4h", 0.3687, 0.8687, 0.5], ["Au", "2b", 0, 0, 0.5]]}}, "values": {"formation_energy_eV_per_atom": -0.439, "energy_above_hull_meV_per_atom": 44, "cohesive_energy_eV_per_atom": 6.55, "band_gap_eV": 0.0, "states_at_fermi_level_per_eV_per_atom": 0.63, "unenhanced_sommerfeld_coefficient_mJ_per_K2_per_mol_of_atoms": 1.49, "density_g_per_cm3": 15.09, "volume_Å3_per_atom": 16.89, "magnetic_order": "none", "formation_energy_with_spin_orbit_eV_per_atom": -0.441, "band_gap_with_spin_orbit_eV": 0.0, "states_at_fermi_level_with_spin_orbit_per_eV_per_atom": 0.61, "dimensions_of_bonding": 3, "is_polar": false, "nearest_neighbours_Å": {"Nb–Ir": 2.63, "Au–Au": 2.92}, "neighbours": {"Nb": "6 Ir (2 at 2.63 and 4 at 2.70 Å), 2 Nb at 2.92 Å and 4 Au at 3.19 Å", "Ir": "6 Nb (2 at 2.63 and 4 at 2.70 Å), 3 Ir (1 at 2.83 and 2 at 2.92 Å) and 2 Au at 2.97 Å", "Au": "2 Au at 2.92 Å, 4 Ir at 2.97 Å and 8 Nb at 3.19 Å"}, "lowest_mixture_of_other_formulas": [{"formula": "NbIr", "space_group": "Cmcm", "share_of_atoms": 0.5, "formation_energy_eV_per_atom": -0.59}, {"formula": "NbAu2", "space_group": "P6/mmm", "share_of_atoms": 0.3, "formation_energy_eV_per_atom": -0.168, "structure_is_from": "the Materials Project"}, {"formula": "NbIr3", "space_group": "P6_3/mmc", "share_of_atoms": 0.2, "formation_energy_eV_per_atom": -0.687, "structure_is_by_analogy": true}], "energy_above_that_mixture_meV_per_atom": 44}, "notes_on_the_results": {"notes": ["The NbIr₃ in the mixture lies 9 meV per atom below a measured form, which is in space group Pm-3m (COD 1538111).", "No lower state came from starting with parallel or opposed spins."]}, "run_times": {"relaxation_and_ground_state": ["The learned potential PET-MAD, first guess at the structure, which DFT may not use (10 atoms): 13 s on 4 vCPUs (Intel Xeon).", "r²SCAN single point, 10 runs: from 12 s (10 atoms, 192 k-points, light settings) to 48 s (20 atoms, 96 k-points, spin-polarised, light settings) on 4 vCPUs, summing to 4.7 min.", "r²SCAN single point (20 atoms, 96 k-points, spin-polarised, light settings): 14 s on 16 vCPUs (AMD EPYC).", "r²SCAN relaxation (10 atoms, 224 k-points, 5 steps): 24 s on 4 vCPUs (AMD EPYC).", "r²SCAN relaxation (10 atoms, 550 k-points, 6 steps): 14 s on 16 vCPUs (AMD EPYC).", "r²SCAN single point with band energies (10 atoms, 252 k-points, bands at 138 k-points): 10 s on 16 vCPUs (AMD EPYC).", "r²SCAN single point with density of states (10 atoms, 108 k-points, 864-point k-mesh for the density of states): 19 s on 4 vCPUs (AMD EPYC).", "r²SCAN+SOC single point with density of states (10 atoms, 108 k-points, 864-point k-mesh for the density of states): 19 s on 16 vCPUs (AMD EPYC).", "Together these used 38 vCPU-minutes."]}}